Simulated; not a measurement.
{"formula": "LaTiGe", "space_group": "I4/mmm", "property": "magnetic ground state among collinear orders", "method": {"name": "r²SCAN", "program": "dft", "known_error": "On metals with no moment on V to Ni or in an f shell in our tests, it told rightly whether a magnet has a net moment or is an antiferromagnet in 4 of 7, gave moments to 7 of 18 that have no magnetic order, and made weak magnets' moments several times too large. Its competing phases and elements may have used any of our builds. Put on one zero, their energies agreed within 0.13 meV per atom in nine of ten, but about one magnetic run in fifty ended in another state."}, "notes": ["The moments are spins alone, and a site's is that within a sphere whose radius is about 0.4 of its atom's shortest bond.", "The polarisation is averaged over about 0.1 eV.", "r²SCAN can give a metal moments that are too large, or that the real one lacks, and can choose the wrong order."], "caution": "Some of these results are doubtful; see the notes after them.", "values": {"magnetic_order": "ferromagnetic", "kind_of_order_is_decided_in_this_method": true, "net_moment_μB_per_formula_unit": 2.04, "magnetisation_T": 0.33, "site_moments_μB": {"La": 0.26, "Ti": 1.04, "Ge": -0.09}, "spin_polarisation_at_fermi_level_percent": 55, "list_of_orders": [{"order": "parallel spins", "energy_meV_per_magnetic_atom": 0}, {"order": "spins opposed in none of the Ti–Ti pairs at 2.96 Å and all at 8.19 Å", "energy_meV_per_magnetic_atom": 27}, {"order": "spins opposed in none of the Ti–Ti pairs at 2.96 Å and half at 8.19 Å", "energy_meV_per_magnetic_atom": 34}, {"order": "spins opposed in half of the Ti–Ti pairs at 2.96 Å and half at 8.19 Å (0.6 to 0.9 μB on Ti)", "energy_meV_per_magnetic_atom": 117}, {"order": "spins opposed in all of the Ti–Ti pairs at 2.96 Å and none at 8.19 Å (0.3 μB on Ti)", "energy_meV_per_magnetic_atom": 214}]}, "structure": {"cell": {"a": 4.19, "c": 16.373}, "sites": [["La", "4e", 0, 0, 0.1733], ["Ti", "4c", 0, 0.5, 0], ["Ge", "4e", 0, 0, 0.388]], "relaxed_in": "r²SCAN", "starting_structure": "a calculated one from the Alexandria database"}, "ground_state": {"method": "r²SCAN", "program": "dft", "energy_above_hull_meV_per_atom": 10}, "notes_on_the_results": {"notes": ["By their coarse meshes of k-points, the list's energies can be several meV off.", "This is the lowest state found from ten collinear starts. The list's distances and energies, per Ti, are from rougher runs with fewer k-points, on the structure relaxed from parallel spins. With the two compared states relaxed and with the full k-points, the best other state lies 26 meV per Ti higher. The list leaves out further states, from +126 up."]}}